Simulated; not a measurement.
{"formula": "BaPtSb2", "space_group": "Cmcm", "property": "optical response and colour of a metal", "method": {"name": "r²SCAN+rVV10", "program": "dft", "known_error": "In our tests on 21 metals, its reflectance near 633 nm missed the measured one by 4 percentage points in the median, but by 19 to 28 in copper, TiN and AuAl₂, and in an earlier test by 38 in VN."}, "notes": ["The spectrum is that of independent particles, without local fields or spin–orbit coupling. The free electrons' damping isn't calculated, but taken as 0.1 eV. The transitions between bands are smeared by 0.1 eV, and their lifetimes, which would smooth peaks and dips, are left out.", "A reflectance is a flat surface's at normal incidence, and the colour is that of its mirror reflection in daylight. They and ε are means over polarisations. The film is free-standing and has that mean ε, and the sunlight is AM1.5G. The sphere is far smaller than the wavelength, and a value for a range is a mean over photon energy.", "The lowest plasmon is taken as the first energy at which ε₁ rises through zero with an ε₂ under 2, or under 5 if that zero is sharp. The strongest peak of energy loss can lie far higher. Over 8 eV ε₁ often grazes zero, so the plasmon can be many eV wide, and another zero could have counted. Its energy hasn't been tested against measurement."], "values": {"unscreened_plasma_energy_of_free_electrons_eV": 3.86, "least_unscreened_plasma_energy_over_polarisations_eV": 2.29, "polarisation_of_plasmon_and_onset": "along c", "lowest_plasmon_eV": 11.48, "interband_onset_eV": null, "reflectance_percent": {"450 nm": 43, "550 nm": 45, "633 nm": 47, "650 nm": 47}, "permittivity_at_633_nm": {"ε1": 1.2, "ε2": 15}, "interband_ε2": {"0.5 eV": 45, "0.75 eV": 38, "1 eV": 20, "1.25 eV": 16, "1.5 eV": 14, "2 eV": 15, "3 eV": 10, "5 eV": 7.2}, "colour_CIELAB": {"L*": 73, "a*": 0, "b*": 2, "C*": 2}, "sunlight_absorbed_by_an_opaque_piece_percent": 47, "daylight_through_a_10_nm_film_percent": 32, "width_of_hyperbolic_range_eV": 0.09, "absorption_of_a_small_sphere_in_water_um2_per_um3": {"400 to 700 nm": 19, "700 to 1350 nm": 7.5}, "mean_interband_ε2_from_800_to_2500_nm": 25}, "structure": {"cell": {"a": 4.872, "b": 18.356, "c": 4.978}, "sites": [["Ba", "4c", 0, 0.1063, 0.25], ["Pt", "4c", 0, 0.3115, 0.25], ["Sb", "4c", 0, 0.4574, 0.25], ["Sb", "4c", 0, 0.7482, 0.25]], "relaxed_in": "r²SCAN+rVV10", "starting_structure": "a calculated one, made by putting other elements into a structure from the Materials Project or the Crystallography Open Database and relaxing it with the learned potential PET-OMat"}, "ground_state": {"method": "r²SCAN+rVV10", "program": "dft", "energy_above_hull_meV_per_atom": 0, "magnetic_order": "none"}, "notes_on_the_results": {"notes": ["The free electrons' plasma energy is 3.86 eV (4.1 along a, 2.3 along b and 4.7 along c). The plasmon is given for light polarised along c, where the crystal conducts best. That polarisation's ε₁ first rises through zero at 4.30 eV, but with an ε₂ of 6.3 that is too damped to count as a plasmon. The lowest zero that is sharp, or has little loss, is the plasmon at 11.48 eV.", "For light polarised along c, the ε₂ of the transitions between bands is already over 1 at 0.3 eV, the lowest energy that is looked at, so no onset is given. A clear window, in which it stays under 1 just above the plasmon, is looked for only where the plasmon lies under 5 eV.", "At 633 nm, by axis, ε is 1.7 + 7.4i along a, 6.7 + 22i along b and −4.6 + 16i along c. Depending on the polarisation, it reflects 33% along a, 51% along b and 56% along c, a contrast of 23 points.", "The absorption of a small sphere of it in water has no strong, clear peak between 0.5 and 5 eV, but rises to 59 μm² per μm³ by 5 eV. The sphere's plasmon needs ε₁ near −3.5 and a small ε₂.", "From 1.07 eV to 1.16 eV the crystal is hyperbolic: ε₁ is negative for one polarisation and positive for another, and in both larger in size than ε₂. The loss matters least at 1.12 eV, where ε is −14 + 13i along a, 14 + 13i along b and −22 + 29i along c. Its lower end is set by the positive ε₁, and just beyond it ε is 12 + 12i along b. Its upper end is set by the negative ε₁, and just beyond it ε is −12 + 12i along a."]}, "run_times": {"this_property": ["r²SCAN+rVV10 single point with independent-particle optics (8 atoms, 280 k-points, 140-point k-mesh for the optics, 140 bands, k·p interpolation between the k-points): 89 s on 4 vCPUs (AMD EPYC)."]}}